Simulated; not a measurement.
{"formula": "Sr2MgUO6", "space_group": "P2_1/c", "property": "point defect", "of": {"defect": "Nb on U's site"}, "method": {"name": "HSE06 supercell at one k-point, with the atoms held where r²SCAN left them after a search in PBEsol, and corrected for its size", "program": "VASP 6.6.1, with our DFT code for the band gap and the permittivities, and pydefect 0.10.1 for the correction", "known_error": "Only two deep acceptors' levels were checked, which were 0.06 and 0.13 eV deeper than measured; it binds localised holes less deeply than our study in r²SCAN, by up to 2 eV in the widest gaps."}, "notes": ["Charges from +1 to −1 were calculated, in a supercell of 80 atoms whose images lie 11.6 Å apart. There, at one mean-value k-point, away from Γ, VASP relaxed ten defect structures with PBEsol, and then, with r²SCAN, the best at each charge that the defect held. A relaxation stops, often at its first step in the second functional, once it is predicted to gain under 4 meV more in the first or 8 meV in the second, and that gain is counted. One that runs out of steps may have up to 50 meV left. The size correction (after Kumagai and Oba) uses a static permittivity of 13.3 to 14.7 by axis.", "Where Nb has a partly filled d or f shell, its levels are less sure, since its structures and spins come from semilocal functionals, and a hybrid too can misplace such a shell. Much of the conduction-band bottom lies on U, whose 5f levels r²SCAN misplaces, so the defect's levels are less sure than usual.", "This Nb has no valence electron left to give once the defect's charge is −1, so at +1 the further holes are on the host's atoms. Only the nearest neighbours are listed, so longer bonds may be left out.", "The remaining notes are on the crystal's structure and ground state.", "Where empty 5f levels set the gap, that in r²SCAN can be far narrower than a hybrid functional's, and we haven't tested it against measurement.", "With spin–orbit coupling a gap in r²SCAN is usually too narrow, so it needn't be nearer the real one than the gap without."], "caution": "Some of these results are doubtful; see the notes after them.", "values": {"host_band_gap_eV": 4.04, "stable_charges": [1, -1], "transition_levels": [{"charges": "+1/-1", "above_valence_band_eV": 1.02, "below_conduction_band_eV": 3.01}]}, "structure": {"cell": {"a": 5.789, "b": 5.823, "c": 10.009, "beta": 125.16}, "sites": [["Sr", "4e", 0.2412, 0.0332, 0.7487], ["Mg", "2a", 0, 0, 0], ["U", "2d", 0.5, 0, 0.5], ["O", "4e", 0.1779, 0.2122, 0.462], ["O", "4e", 0.2468, 0.7167, 0.4592], ["O", "4e", 0.3268, 0.0186, 0.2518]], "relaxed_in": "r²SCAN", "starting_structure": "a calculated one from the Materials Project"}, "ground_state": {"method": "r²SCAN", "program": "our DFT code", "energy_above_hull_meV_per_atom": 9, "magnetic_order": "none"}, "notes_on_the_results": {"notes": ["VASP then ran HSE06 on three of the defect's structures and on the perfect cell, with the atoms held. Those are the states that were stable in r²SCAN or might become so, with any other spin that lay lowest in PBEsol but that neither of the two could hold, and the hybrid hasn't tested any other charge. The valence-band top is the perfect cell's highest level, moved by r²SCAN's step from its k-point to the true top, and the gap of 4.0 eV is HSE06's by our DFT code. These values leave out spin–orbit coupling, which narrows the ground state's gap by 0.29 eV.", "As the Fermi level rises through the gap, the defect's charge goes from +1 to −1. (+1/−1) lies 1.02 eV above the valence-band top and 3.01 eV below the conduction-band bottom. It takes more than one electron at once (negative U), and there the charge 0 lies 0.30 eV higher.", "Counting from the valence-band top, the study from r²SCAN's energies, in the same gap, has (+1/0) unsettled at 0.77 eV; (0/−1) at 1.06 eV. That study's energy at a charge of 0 isn't plain r²SCAN's, whose self-interaction tends to spread a carrier. The trapped hole's energy is taken from its orbital, as calculated in the same structure without that carrier.", "At a charge of −1, it has 6 O at 2.02 Å, where U had 6 O at 2.08 Å. At a charge of +1, it has 6 O at 1.89 to 2.28 Å, where U had 6 O at 2.08 Å, and lies 0.3 Å off the site, and one O atom has moved 1.3 Å off its site, and two O have formed a bond of 1.51 Å.", "With self-interaction taken out, the study in r²SCAN traps a hole 1.06 eV from the valence-band top, at a charge of 0. Methods can differ by half an eV or more on such a carrier, even on one structure.", "HSE06 often makes so wide a gap too narrow, by a few tenths of an eV or, in the widest, by over 2 eV, so levels may lie further from one edge or both than is given, and one just inside the true gap may be missed."]}, "run_times": {"this_property": ["Our DFT code, r²SCAN single point (20 atoms, 36 k-points): 13 s on 4 vCPUs (AMD EPYC).", "Our DFT code, HSE06 single point with band energies (20 atoms, 36 k-points, bands at 5 k-points): 2.4 min on 16 vCPUs (AMD EPYC).", "Our DFT code, r²SCAN single point with band energies (20 atoms, 64 k-points, bands at 4 k-points): 20 s on 4 vCPUs (Intel Xeon 6975P-C).", "Our DFT code, r²SCAN DFPT Γ-point phonons, permittivity and Born charges with their ground state (20 atoms, 60 k-points, 96-point k-mesh for the field's response in a reduced basis): 82 min on 4 vCPUs (Intel Xeon Platinum 8259CL).", "pydefect, finite-size charge corrections, 17 runs: 1 to 3 s each on 4 vCPUs, summing to 34 s.", "Its runs, timed or not, include those on the perfect crystal, and the semilocal search for the defect's structures."]}}